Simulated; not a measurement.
{"formula": "Sc3Hf5As8", "space_group": "R-3m", "property": "orbital make-up of the electronic states", "method": {"name": "r²SCAN, with Löwdin's projections of the states", "program": "our DFT code", "known_error": "In our tests on 61 crystals, our DFT code and VASP agreed within 0.05 eV on a centre and 1 point on a share nine times in ten, but another choice of orbitals often changes a share by 10 to 60% of itself, and typically moves a centre by 0.1 eV, or by 0.3 for an early metal's d and 0.7 for a metal's p."}, "notes": ["Our DFT code projects the states on free atoms' orbitals, made orthogonal by Löwdin's method, and our own script averages over energy, so counts and shares are approximate.", "A shell's centre is the mean energy of the middle 80% of its filled states, over all its element's atoms, and its marks are the means around their 10% and 90% points. Its count includes its share of the bonds, so a formally empty shell has one too.", "Energies are from the Fermi level, and states are counted down to −17 eV. A shell may have gaps between its marks, so its centre is a mean and needn't be a level. Weight in a distant band can pull a mark far out, and the centre too.", "Densities of states are of both spins, and are converged to about 5%, except beside narrow peaks and in dips. Those at the Fermi level are averaged over about 0.1 eV, so beside a steep edge they take in its tail.", "The rest of the states lies in shells that aren't named, such as most elements' outer s, or in no orbital, as between the atoms. Most metals' empty p shells aren't projected on, so their neighbours' counts and shares take in part of that weight.", "The d shell of Sc is wide enough to take in part of the neighbours' states, so its weight in the filled states and at the Fermi level can be too high.", "These states are calculated without spin–orbit coupling, which would split Hf 5d."], "values": {"filled_shells": {"Sc 3d": {"electrons_per_atom": 1.9, "centre_eV": -3.22, "lower_mark_eV": null, "upper_mark_eV": -0.5}, "Hf 5d": {"electrons_per_atom": 3.0, "centre_eV": null, "lower_mark_eV": null, "upper_mark_eV": -0.6}, "As 4s": {"electrons_per_atom": 1.5, "centre_eV": -12.0, "lower_mark_eV": -12.9, "upper_mark_eV": -10.4}, "As 4p": {"electrons_per_atom": 3.9, "centre_eV": -4.01, "lower_mark_eV": -5.8, "upper_mark_eV": -2.3}}, "states_at_the_fermi_level_per_eV_per_atom": 0.4, "mean_states_per_eV_per_atom_in_ranges_from_the_fermi_level": {"−1.5 to 0 eV": 0.21, "−0.3 to 0 eV": 0.37, "0 to 0.3 eV": 0.38, "0 to 1.5 eV": 0.64}, "shares_at_the_fermi_level_percent": {"Hf 5d": 58, "Sc 3d": 22, "As 4p": 13, "As 4s": 1, "the rest": 5}, "states_at_the_fermi_level_per_eV_per_atom_of_its_element": {"Sc 3d": 0.47, "Hf 5d": 0.74, "As 4s": 0.008, "As 4p": 0.1}}, "structure": {"cell": {"a": 7.657, "c": 18.813}, "sites": [["Sc", "9d", 0.5, 0, 0.5], ["Hf", "3a", 0, 0, 0], ["Hf", "3b", 0, 0, 0.5], ["Hf", "9e", 0.5, 0, 0], ["As", "6c", 0, 0, 0.2505], ["As", "18h", 0.1664, 0.8336, 0.5836]], "relaxed_in": "r²SCAN", "starting_structure": "a calculated one from the Alexandria database"}, "ground_state": {"method": "r²SCAN", "program": "our DFT code", "energy_above_hull_meV_per_atom": 27, "magnetic_order": "none"}, "notes_on_the_results": {"notes": ["Part of Hf 5d lies far down, among the s bands, which pull its lower mark down to −9.5 eV, and can pull its centre too, which comes out at −3.79 eV, so neither is given as a value.", "Part of Sc 3d lies far down, among the s bands, which pull its lower mark down to −8.2 eV, so that isn't given as a value.", "Within 1.5 eV of the Fermi level the density of states, per eV and atom and averaged over about 0.1 eV, is highest (1.08) at the upper end of that range. Within 1.5 eV of the Fermi level it is lowest (0.099) at −1.45 eV."]}, "run_times": {"this_property": ["Our DFT code, r²SCAN single point with density of states (16 atoms, 6×6×6 k-mesh, 11×11×11 k-mesh for the density of states): 40 s on 16 vCPUs (AMD EPYC)."]}}